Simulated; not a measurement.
{"formula": "Ba2NiRuO6", "space_group": "P6_3/mmc", "property": "altermagnetism and spin splitting", "method": {"name": "r²SCAN+U (U = 2.4 eV on Ni)", "program": "dft", "known_error": "Its classing of a given order agreed with a second analysis for all 137 antiferromagnets in our tests, and r²SCAN overstated the largest splitting by 40% in the one metal that we set against photoemission (Yang et al., arXiv:2405.12575)."}, "notes": ["These values belong to the calculated collinear order, which may well not be the real one, and another order would have others.", "In the calculated order, spins are opposed in all of the Ru–Ru pairs at 2.75 Å and in none of the Ni–Ni pairs at 3.96 Å. The real crystal's pattern can be another.", "The remaining notes are on the crystal's structure and ground state.", "r²SCAN+U can choose the wrong magnetic order, or give one to a crystal that really has none."], "caution": "The crystal's structure or ground state is in some doubt; see the notes after the results.", "structure": {"cell": {"a": 5.696, "c": 18.943}, "sites": [["Ba", "2a", 0, 0, 0], ["Ba", "2c", "1/3", "2/3", 0.25], ["Ba", "4f", "1/3", "2/3", 0.6193], ["Ni", "4f", "1/3", "2/3", 0.058], ["Ru", "4e", 0, 0, 0.1775], ["O", "6g", 0.5, 0, 0], ["O", "6h", 0.8511, 0.7022, 0.25], ["O", "12k", 0.1643, 0.3286, 0.1257]], "relaxed_in": "r²SCAN+U (U = 2.4 eV on Ni)", "starting_structure": "a calculated one from the Materials Project"}, "values": {"is_altermagnet": true, "largest_spin_moment_within_a_sphere_μB": 1.49, "wave_type": "g", "mean_splitting_in_the_top_1_eV_of_filled_states_eV": 0.003, "mean_splitting_in_the_bottom_1_eV_of_empty_states_eV": 0.0, "largest_splitting_in_those_filled_states_eV": 0.039, "largest_spin_polarisation_of_a_current_percent": 0, "is_clearly_below_other_sorts_of_order": false, "best_other_order_less_best_altermagnet_meV_per_magnetic_atom": 1.1}, "ground_state": {"method": "r²SCAN+U", "program": "dft", "energy_above_hull_meV_per_atom": 55, "magnetic_order": "antiferromagnetic", "kind_of_order_is_decided_in_this_method": false}, "notes_on_the_results": {"notes": ["It is an altermagnet, of g-wave type. No translation or inversion takes one spin's atoms to the other's, but a sixfold screw rotation does. So the two spins' bands are split, with a sign that changes across four surfaces through Γ. Of the orders that were searched, the best that isn't an altermagnet lies within 4 meV per Ni or Ru atom of it, which is too close to rank. An order that alternates from cell to cell is no altermagnet. For each of the 3 distinct ways to double the cell, the one that is most like this order was also run, with no atom moved from this order's own relaxed structure. The lowest of those, which alternates across the (001) planes, lies 9.6 meV per Ni or Ru atom higher. The energy that is given for the best other order counts the lowest of the doubled cells too.", "The splittings leave out spin–orbit coupling, and are between each band and the same band of the other spin at its k-point. A mean splitting is over a mesh of 251 k-points that is skewed to keep off the planes where symmetry allows no splitting. The largest splitting found in the top 1 eV of the filled states is 0.039 eV, between −0.77 and −0.73 eV from the Fermi level, at a point near k = (0.39, 0.11, 0.34). Bands are paired in order of energy, which understates a splitting where they cross. By its symmetry, a current is unpolarised in every direction. Here k is in the reciprocal axes of the conventional cell.", "The remaining notes are on the crystal's structure and ground state.", "Another structure of this formula, one from Alexandria in space group Fm-3m, lies 33 meV per atom below the crystal.", "The magnetic order is undecided, since the lowest states are too close to rank with confidence.", "The Ru ions lie on a symmetry axis and, by a rough count from the net moment, may have their d level partly filled, and no run started from a Jahn–Teller distortion that alternates from ion to ion. So r²SCAN+U could have missed a gap that needs such a distortion, or an order of the orbitals or charges.", "The ground state's Fermi level lies about 0.8 eV below a gap of about 0.4 eV, with 4 holes between them for every 40 atoms.", "The crystal comes out as a metal with its U, which suits insulators: a U favours moments, and an order of charges or orbitals that would open a gap can be missed.", "The ground state leaves out spin–orbit coupling, which is strong on Ru, and can change or remove the moments, and with them the order and any gap."]}, "run_times": {"this_property": ["r²SCAN+U single point with band energies (40 atoms, 243 k-points, bands at 125 k-points, spin-polarised): 2.4 min on 16 vCPUs (Intel Xeon).", "r²SCAN+U single point, 4 runs (spin-polarised): from 25 s (40 atoms, 96 k-points) to 5.2 min (80 atoms, 48 k-points) on 16 vCPUs (Intel Xeon), summing to 9.4 min.", "Together these used 3.1 vCPU-hours."]}}